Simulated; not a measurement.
{"formula": "SbCl3", "space_group": "Pnma", "property": "spin–orbit splittings at the band edges", "method": {"name": "r²SCAN with spin–orbit coupling", "program": "dft", "known_error": "In our tests on 11 semiconductors with no atom heavier than tellurium, r²SCAN's split-off energies were typically 5% under the measured ones (in Carrier and Wei, arXiv:cond-mat/0403409), while its gaps are usually too narrow, and its spin splittings have had only one test against measurement (Sakano et al., arXiv:1205.3005)."}, "notes": ["The bands, and so the gap, were made self-consistent with spin–orbit coupling, with no atom moved.", "The crystal has an inversion, which with time reversal keeps every level twofold, so no band's spins are split.", "Coordinates of k are in the reciprocal axes of the conventional cell.", "The remaining notes are on the crystal's structure and ground state.", "In a crystal of molecules, the gap in r²SCAN+rVV10 was typically 35 to 45% narrower than by G₀W₀ in our tests."], "structure": {"cell": {"a": 7.929, "b": 9.096, "c": 6.262}, "sites": [["Sb", "4c", 0.0197, 0.25, 0.0205], ["Cl", "4c", 0.4377, 0.25, 0.8438], ["Cl", "8d", 0.1792, 0.5652, 0.8687]], "relaxed_in": "r²SCAN+rVV10", "starting_structure": "a calculated one from the Materials Project"}, "values": {"r²SCAN_gap_without_the_coupling_eV": 3.91, "r²SCAN_gap_with_the_coupling_eV": 3.84, "valence_top_at": "near k = (0, 0.42, 0)", "conduction_bottom_at": "Γ", "valence_spin_splitting_meV": 0, "valence_spin_splitting_coefficient_α_eV_Å": 0, "conduction_spin_splitting_meV": 0, "conduction_spin_splitting_coefficient_α_eV_Å": 0}, "ground_state": {"method": "r²SCAN+rVV10", "program": "dft", "energy_above_hull_meV_per_atom": 0, "magnetic_order": "none"}, "notes_on_the_results": {"notes": ["Without the coupling, neither edge is a threefold level that lies clear of the other bands, so no split-off energy is given."]}, "run_times": {"this_property": ["r²SCAN single point, 2 runs (16 atoms): 10 s (24 k-points) and 11 s (80 k-points) on 4 vCPUs.", "r²SCAN single point with band energies, 3 runs (16 atoms, 24 k-points): from 19 s (bands at 14 k-points) to 28 s (bands at 15 k-points) on 4 vCPUs (Intel Xeon), summing to 69 s.", "r²SCAN+SOC single point with band energies (16 atoms, 24 k-points, with a search for the band edges over many further k-points): 36 s on 16 vCPUs (Intel Xeon).", "Together these used 16 vCPU-minutes."]}}